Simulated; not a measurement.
{"formula": "V3FeGa2", "space_group": "Cmmm", "property": "magnetic ground state among collinear orders", "method": {"name": "r²SCAN", "program": "dft", "known_error": "On metals of V to Ni other than oxides and halides in our tests, it told rightly whether a magnet has a net moment or is an antiferromagnet in 82 of 96, made strong magnets' net moments 14% too large on average, and gave moments to 13 of 22 that have no magnetic order. Its competing phases and elements may have used any of our builds. Put on one zero, their energies agreed within 0.13 meV per atom in nine of ten, but about one magnetic run in fifty ended in another state."}, "notes": ["The moments are spins alone, and a site's is that within a sphere whose radius is about 0.4 of its atom's shortest bond.", "A label such as V1 counts that element's sites, in the structure's order.", "r²SCAN puts the magnetic metals Cr, Fe and Co too low in energy beside many of their compounds, so one that has been made can seem unstable, most of all where that element is among its competing phases.", "Plain r²SCAN's moments in the antiferromagnetic metals that we tested were about right where the measured ones are large, but 1 to 2 μB too high where those are about 2 μB or less. Plain r²SCAN also gives moments, small or large, to many metals that have no magnetic order."], "caution": "Some of these results are doubtful; see the notes after them.", "values": {"magnetic_order": "antiferromagnetic", "kind_of_order_is_decided_in_this_method": true, "net_moment_μB_per_formula_unit": 0.0, "site_moments_μB": {"V1": [1.43, -1.43], "V2": [1.37, -1.37], "Fe": [2.76, -2.76], "Ga1": [0.04, -0.04]}, "list_of_orders": [{"order": "the ground state's order (spins opposed in all of the V2–V2 pairs at 2.58 Å, all of the Fe–V2 pairs at 2.61 Å, all of the Fe–V1 pairs at 2.62 Å, none of the V2–V2 pairs at 3.98 Å and half at 4.02 Å)", "energy_meV_per_magnetic_atom": -76}, {"order": "spins opposed in all of the V2–V2 pairs at 2.58 Å, all of the Fe–V2 pairs at 2.61 Å, all of the Fe–V1 pairs at 2.62 Å, none of the V2–V2 pairs at 3.98 Å and none at 4.02 Å", "energy_meV_per_magnetic_atom": -56}, {"order": "spins opposed in all of the V2–V2 pairs at 2.58 Å, half of the Fe–V2 pairs at 2.61 Å, half of the Fe–V1 pairs at 2.62 Å, none of the V2–V2 pairs at 3.98 Å and all at 4.02 Å", "energy_meV_per_magnetic_atom": -31}, {"order": "parallel spins on Fe with V1 opposed (0.3 to 0.8 μB on V)", "energy_meV_per_magnetic_atom": 0}]}, "structure": {"cell": {"a": 3.975, "b": 10.277, "c": 8.042}, "sites": [["V", "4k", 0, 0, 0.2463], ["V", "8n", 0, 0.3298, 0.2496], ["Fe", "4i", 0, 0.1668, 0], ["Ga", "2b", 0.5, 0, 0], ["Ga", "2c", 0.5, 0, 0.5], ["Ga", "4j", 0, 0.1655, 0.5]], "relaxed_in": "r²SCAN", "starting_structure": "a calculated one from the Alexandria database"}, "ground_state": {"method": "r²SCAN", "program": "dft", "energy_above_hull_meV_per_atom": 59}, "notes_on_the_results": {"notes": ["By their coarse meshes of k-points, the list's energies can be several meV off.", "Spins are opposed in all of the V2–V2 pairs at 2.58 Å and in all of the Fe–V2 pairs at 2.61 Å.", "This is the lowest state found from 75 collinear starts. The list's distances and energies, per V or Fe atom, are from rougher runs with fewer k-points, on one structure close to the final one. With the two compared states relaxed and with the full k-points, this state lies 51 meV per V or Fe atom below the state whose large Fe spins are parallel. The list leaves out further states, from +15.1 up."]}}